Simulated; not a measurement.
{"formula": "MgZrTi2N", "space_group": "P4/mmm", "property": "plasma frequency and Fermi velocity", "method": {"name": "r²SCAN", "program": "The DFT code and BoltzTraP2 26.3.1", "known_error": "In our tests on 28 metals, its plasma frequencies missed the measured ones by 13% in the median and were mostly too high, most of all in the magnets Fe and FeSn, at 1.7 and 2.6 times the measured."}, "notes": ["BoltzTraP2 interpolated the bands from 126 irreducible k-points. The sums over the Fermi surface are at 300 K, without spin–orbit coupling. The plasma frequency is Drude's, unscreened. All electrons are taken to have one mean free path λ, which isn't calculated. Correlations that make electrons heavier are left out.", "These are the figures of the magnetic order that is given, and can change much with that order."], "caution": "The crystal's structure or ground state is in some doubt; see the notes after the results.", "structure": {"cell": {"a": 4.184, "c": 4.54}, "sites": [["Mg", "1a", 0, 0, 0], ["Zr", "1c", 0.5, 0.5, 0], ["Ti", "2e", 0, 0.5, 0.5], ["N", "1d", 0.5, 0.5, 0.5]], "relaxed_in": "r²SCAN", "starting_structure": "a calculated one from the Alexandria database"}, "values": {"plasma_frequency_eV": 3.06, "rms_fermi_velocity_1e5_m_per_s": 2.95, "resistivity_times_mean_free_path_1e-16_ohm_m2": 16.5, "lowest_plasma_frequency_eV": 2.91, "highest_plasma_frequency_eV": 3.34, "resistivity_times_mean_free_path_along_best_axis_1e-16_ohm_m2": 14.6, "resistivity_times_mean_free_path_along_worst_axis_1e-16_ohm_m2": 17.7}, "ground_state": {"method": "r²SCAN", "program": "dft", "energy_above_hull_meV_per_atom": 113, "magnetic_order": "antiferromagnetic", "kind_of_order_is_decided_in_this_method": false}, "notes_on_the_results": {"notes": ["The plasma frequency is 2.91 eV in the ab plane and 3.34 along c, with a root mean square of 3.06. On their own k-mesh, these sums have 0.66 states per eV and atom at the Fermi level.", "The resistivity times λ is 17.7 × 10⁻¹⁶ Ω m² in the ab plane and 14.6 along c, with a harmonic mean of 16.5.", "The remaining notes are on the crystal's structure and ground state.", "The magnetic order is undecided, since the lowest states are too close to rank with confidence. DFT often gives a metal weak moments that the real one lacks, so this one's may not be real."]}, "run_times": {"this_property": ["r²SCAN single point with band energies, 3 runs (10 atoms, 576 k-points, spin-polarised): from 20 s (bands at 60 k-points) to 37 s (bands at 320 k-points) on 16 vCPUs (Intel Xeon), summing to 80 s.", "BoltzTraP2, band interpolation and Boltzmann transport, 2 runs (10 atoms, 16 bands): 5 s (60 irreducible k-points) and 6 s (126 irreducible k-points) on 4 vCPUs (AMD EPYC).", "Together these used 22 vCPU-minutes."]}}